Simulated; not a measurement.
{"material": "Pt(111) on NiSi(111) (MnP structure)", "family": "metal films on ceramics with which they would react", "design": {"metal": "Pt(111)", "substrate": "NiSi(111)"}, "interface": "Pt(111) on NiSi(111) (MnP structure)", "metal_structure": "fcc", "model": "A clean film on a clean face, at 0 K. It is strained to a common cell with at least six of its atoms to a layer, and never to a smaller one or a multiple of that, even where the two lattices match, so it usually meets the face at many different sites. The work of adhesion is the work to part them, or twice the metal's surface energy if that is less. The contact angle follows from it by the Young–Dupré equation.", "method": "r²SCAN+rVV10 with PAW at 450 eV, in the DFT code. The learned potential PET-MAD searched for the face's reconstruction and the film's placing, and DFT relaxed the lowest that it found, with the ceramic's lower half held and the film's outer layers rigid. There is no dipole correction. Each material's crystal and surface energy, and an insulator's band edges, were calculated once beforehand, and aren't among this design's timed runs.", "check_against_measurements": {"summary": "This method failed its check. On 45 pairs that would react, changes in the work of adhesion were 1.3 J/m² from those of liquid drops, mostly read at second hand, where 0.45 was allowed and predicting none gives 0.94. Under half of the large changes had the right sign. The drops' works were divided by 0.78, for temperature. A real drop lies on the products of its reaction, while this film lies on the unreacted crystal. The angle was not scored, and the height and any barrier are unchecked.", "properties": {}}, "work_of_adhesion_J_per_m2": 4.12, "work_to_part_J_per_m2": 4.12, "work_to_part_before_sides_relax_J_per_m2": 4.85, "work_to_part_by_PET_MAD_J_per_m2": 3.42, "given_back_as_sides_relax_J_per_m2": {"film": 0.51, "ceramic": 0.21}, "contact_angle_degrees": 16, "metal_surface_energy_J_per_m2": 2.1, "ceramic_surface_energy_mean_of_both_faces_J_per_m2": 2.08, "first_layer_above_highest_ceramic_atom_angstrom": 1.64, "first_layer_to_nearest_ceramic_atom": {"Pt–Ni": {"least_angstrom": 2.39, "mean_angstrom": 2.65, "film_atoms": 11, "film_atoms_near_the_least": 8, "near_means_within_angstrom": 0.35}, "Pt–Si": {"least_angstrom": 2.28, "mean_angstrom": 2.48, "film_atoms": 11, "film_atoms_near_the_least": 10, "near_means_within_angstrom": 0.35}}, "in_the_top_angstrom_of_a_cell_of_the_bare_face": "3 Ni and 4 Si", "area_angstrom2": 75.8, "film_principal_strains": [0.0276, 0.0047], "angle_as_laid_between_film_shortest_in_plane_bond_and_face_shortest_repeat_degrees": 23.9, "k_mesh": [4, 3, 1], "crystals": ["NiSi is indexed in Pnma, with a = 5.106 Å, b = 3.337 Å, c = 5.549 Å, as DFT relaxed it. It started from the Crystallography Open Database's entry 2300558, which PET-MAD relaxed first."], "structure_relaxed_by_PET_MAD": {"cell_angstrom": [[4.275, 6.212, 0.0], [-7.925, 6.212, 0.0], [0.0, 0.0, 28.441]], "elements": ["Ni", "Ni", "Si", "Si", "Ni", "Ni", "Si", "Si", "Si", "Si", "Ni", "Ni", "Si", "Si", "Ni", "Ni", "Ni", "Ni", "Si", "Si", "Ni", "Ni", "Si", "Si", "Si", "Si", "Ni", "Ni", "Si", "Si", "Ni", "Ni", "Ni", "Ni", "Si", "Si", "Ni", "Ni", "Si", "Si", "Si", "Si", "Ni", "Ni", "Si", "Si", "Ni", "Ni", "Ni", "Ni", "Si", "Si", "Ni", "Ni", "Si", "Si", "Si", "Si", "Ni", "Ni", "Si", "Si", "Ni", "Ni", "Pt", "Pt", "Pt", "Pt", "Pt", "Pt", "Pt", "Pt", "Pt", "Pt", "Pt", "Pt", "Pt", "Pt", "Pt", "Pt", "Pt", "Pt", "Pt", "Pt", "Pt", "Pt", "Pt", "Pt", "Pt", "Pt", "Pt", "Pt", "Pt", "Pt", "Pt", "Pt", "Pt", "Pt", "Pt", "Pt", "Pt", "Pt", "Pt", "Pt", "Pt", "Pt", "Pt", "Pt"], "positions_angstrom": [[-5.387, 9.646, 5.5], [-3.562, 3.434, 5.5], [0.375, 2.966, 5.784], [-1.45, 9.179, 5.784], [-1.313, 4.543, 6.157], [-3.138, 10.755, 6.157], [0.251, 6.2, 6.136], [-5.849, 6.2, 6.136], [2.616, 5.547, 6.048], [-3.484, 5.547, 6.048], [-0.099, 0.843, 6.418], [-1.924, 7.055, 6.418], [-3.733, 8.477, 6.472], [-1.908, 2.265, 6.472], [-5.943, 8.16, 7.347], [0.157, 8.16, 7.347], [1.037, 4.431, 7.529], [-5.063, 4.431, 7.529], [-3.025, 10.318, 8.31], [-1.2, 4.106, 8.31], [3.174, 5.622, 8.47], [-2.926, 5.622, 8.47], [0.301, 1.17, 8.656], [-1.525, 7.382, 8.656], [-5.173, 6.4, 8.691], [0.927, 6.4, 8.691], [-3.765, 8.162, 8.837], [-1.939, 1.95, 8.837], [-5.483, 9.692, 9.061], [-3.658, 3.48, 9.061], [0.202, 3.158, 9.784], [-1.623, 9.371, 9.784], [-0.79, 5.64, 10.079], [-6.884, 5.629, 10.071], [3.091, 5.316, 10.801], [-2.992, 5.291, 10.833], [-4.722, 6.847, 10.968], [1.385, 6.857, 10.943], [-3.324, 8.621, 11.158], [-1.499, 2.453, 11.166], [0.95, 1.427, 11.159], [-0.846, 7.653, 11.152], [-5.559, 9.384, 11.354], [-3.714, 3.167, 11.379], [0.576, 4.635, 11.56], [-5.505, 4.64, 11.544], [-3.524, 10.529, 12.443], [-1.683, 4.31, 12.52], [-2.487, 6.876, 12.44], [-0.75, 0.716, 12.479], [-4.794, 6.503, 13.199], [1.258, 6.571, 13.188], [-6.528, 8.028, 13.365], [-0.454, 8.009, 13.411], [-5.114, 9.672, 13.943], [-3.298, 3.358, 14.009], [-2.645, 8.763, 13.831], [-0.713, 2.367, 14.179], [0.617, 4.269, 13.744], [-5.476, 4.326, 13.754], [-0.942, 5.923, 14.225], [-7.157, 5.919, 13.98], [2.814, 5.626, 14.353], [-3.158, 5.519, 14.285], [-2.217, 9.457, 16.09], [-2.577, 12.242, 16.233], [-5.03, 13.562, 16.148], [0.316, 8.356, 16.001], [-0.105, 13.966, 15.191], [-2.711, 15.063, 15.985], [-5.353, 16.319, 15.845], [-0.089, 11.178, 16.309], [-4.776, 10.398, 16.303], [-2.939, 17.988, 16.065], [2.324, 12.92, 16.239], [-1.268, 8.116, 18.443], [-1.611, 10.936, 18.488], [-4.172, 12.082, 18.456], [-6.685, 13.207, 18.405], [0.678, 12.652, 18.431], [-1.834, 13.792, 18.373], [-4.382, 14.931, 18.4], [1.002, 9.806, 18.407], [0.45, 15.388, 18.44], [-2.146, 16.564, 18.439], [-4.67, 17.693, 18.387], [-0.36, 6.787, 20.675], [-0.636, 9.61, 20.675], [-3.186, 10.74, 20.675], [-5.736, 11.87, 20.675], [1.639, 11.305, 20.675], [-0.911, 12.434, 20.675], [-3.461, 13.564, 20.675], [-6.011, 14.693, 20.675], [1.364, 14.128, 20.675], [-1.186, 15.258, 20.675], [-3.736, 16.388, 20.675], [-2.244, 9.422, 22.941], [-2.519, 12.246, 22.941], [-5.069, 13.376, 22.941], [0.306, 8.293, 22.941], [-0.244, 13.94, 22.941], [-2.794, 15.07, 22.941], [-5.344, 16.199, 22.941], [0.031, 11.116, 22.941], [-4.794, 10.552, 22.941], [-3.069, 17.894, 22.941], [2.306, 12.811, 22.941]]}, "structure_relaxed_by_DFT": {"cell_angstrom": [[4.275, 6.212, 0.0], [-7.925, 6.212, 0.0], [0.0, 0.0, 28.441]], "elements": ["Ni", "Ni", "Si", "Si", "Ni", "Ni", "Si", "Si", "Si", "Si", "Ni", "Ni", "Si", "Si", "Ni", "Ni", "Ni", "Ni", "Si", "Si", "Ni", "Ni", "Si", "Si", "Si", "Si", "Ni", "Ni", "Si", "Si", "Ni", "Ni", "Ni", "Ni", "Si", "Si", "Ni", "Ni", "Si", "Si", "Si", "Si", "Ni", "Ni", "Si", "Si", "Ni", "Ni", "Ni", "Ni", "Si", "Si", "Ni", "Ni", "Si", "Si", "Si", "Si", "Ni", "Ni", "Si", "Si", "Ni", "Ni", "Pt", "Pt", "Pt", "Pt", "Pt", "Pt", "Pt", "Pt", "Pt", "Pt", "Pt", "Pt", "Pt", "Pt", "Pt", "Pt", "Pt", "Pt", "Pt", "Pt", "Pt", "Pt", "Pt", "Pt", "Pt", "Pt", "Pt", "Pt", "Pt", "Pt", "Pt", "Pt", "Pt", "Pt", "Pt", "Pt", "Pt", "Pt", "Pt", "Pt", "Pt", "Pt", "Pt", "Pt"], "positions_angstrom": [[-5.387, 9.646, 5.5], [-3.562, 3.434, 5.5], [0.375, 2.966, 5.784], [-1.45, 9.179, 5.784], [-1.313, 4.543, 6.157], [-3.138, 10.755, 6.157], [0.251, 6.2, 6.136], [-5.849, 6.2, 6.136], [2.616, 5.547, 6.048], [-3.484, 5.547, 6.048], [-0.099, 0.843, 6.418], [-1.924, 7.055, 6.418], [-3.733, 8.477, 6.472], [-1.908, 2.265, 6.472], [-5.943, 8.16, 7.347], [0.157, 8.16, 7.347], [1.037, 4.431, 7.529], [-5.063, 4.431, 7.529], [-3.025, 10.318, 8.31], [-1.2, 4.106, 8.31], [3.174, 5.622, 8.47], [-2.926, 5.622, 8.47], [0.301, 1.17, 8.656], [-1.525, 7.382, 8.656], [-5.173, 6.4, 8.691], [0.927, 6.4, 8.691], [-3.765, 8.162, 8.837], [-1.939, 1.95, 8.837], [-5.483, 9.692, 9.061], [-3.658, 3.48, 9.061], [0.202, 3.158, 9.784], [-1.623, 9.371, 9.784], [-0.773, 5.63, 10.069], [-6.873, 5.617, 10.063], [3.1, 5.294, 10.784], [-2.973, 5.268, 10.817], [-4.703, 6.83, 10.947], [1.397, 6.834, 10.945], [-3.308, 8.601, 11.158], [-1.479, 2.419, 11.182], [0.963, 1.418, 11.148], [-0.835, 7.638, 11.147], [-5.55, 9.376, 11.341], [-3.705, 3.153, 11.36], [0.58, 4.628, 11.558], [-5.484, 4.629, 11.522], [-3.506, 10.513, 12.41], [-1.679, 4.267, 12.511], [-2.483, 6.841, 12.422], [-0.729, 0.671, 12.452], [-4.779, 6.467, 13.166], [1.261, 6.521, 13.199], [-6.505, 8.014, 13.346], [-0.445, 7.993, 13.398], [-5.108, 9.673, 13.902], [-3.272, 3.334, 13.973], [-2.626, 8.748, 13.793], [-0.714, 2.378, 14.105], [0.634, 4.244, 13.739], [-5.443, 4.285, 13.718], [-0.944, 5.896, 14.177], [-7.102, 5.901, 13.914], [2.858, 5.626, 14.35], [-3.158, 5.491, 14.281], [-2.224, 9.462, 16.05], [-2.598, 12.223, 16.179], [-5.02, 13.6, 16.094], [0.313, 8.392, 15.979], [-0.075, 13.952, 15.121], [-2.688, 15.027, 15.931], [-5.345, 16.346, 15.829], [-0.112, 11.189, 16.262], [-4.793, 10.369, 16.255], [-2.915, 18.023, 16.003], [2.346, 12.93, 16.187], [-1.271, 8.129, 18.373], [-1.627, 10.937, 18.413], [-4.192, 12.077, 18.373], [-6.688, 13.208, 18.325], [0.66, 12.667, 18.342], [-1.85, 13.796, 18.289], [-4.394, 14.942, 18.325], [1.0, 9.814, 18.328], [0.441, 15.387, 18.368], [-2.17, 16.564, 18.35], [-4.675, 17.704, 18.311], [-0.384, 6.787, 20.568], [-0.659, 9.61, 20.568], [-3.209, 10.74, 20.568], [-5.759, 11.869, 20.568], [1.616, 11.305, 20.568], [-0.934, 12.434, 20.568], [-3.484, 13.564, 20.568], [-6.034, 14.693, 20.568], [1.341, 14.128, 20.568], [-1.209, 15.258, 20.568], [-3.759, 16.387, 20.568], [-2.267, 9.422, 22.834], [-2.542, 12.246, 22.834], [-5.092, 13.375, 22.834], [0.283, 8.293, 22.834], [-0.268, 13.94, 22.834], [-2.818, 15.07, 22.834], [-5.368, 16.199, 22.834], [0.008, 11.116, 22.834], [-4.817, 10.552, 22.834], [-3.093, 17.893, 22.834], [2.282, 12.811, 22.834]]}, "notes_on_the_results": {"warnings": ["By PET-MAD's energies of known phases, these two would react, by 0.34 eV an atom. This is their contact before any new phase has grown."]}, "run_times": ["search of a film's placings with PET-MAD (108 atoms): 96 s on 16 vCPUs (Intel Xeon).", "r²SCAN+rVV10 relaxation of a slab, 5 runs (44 to 108 atoms): 90 to 982 s each on 16 vCPUs (Intel Xeon)."]}